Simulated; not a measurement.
{"formula": "Li(NH3)2Br", "space_group": "C2/c", "property": "effective masses", "method": {"name": "r²SCAN+rVV10 without spin–orbit coupling or phonons, as the bare bands' conductivity masses, averaged over each edge's carriers at 300 K", "program": "The DFT code and BoltzTraP2 26.3.1"}, "notes": ["A carrier's mass is the harmonic mean over directions.", "The distance to the next band is the least at one k-point, among the states within 0.1 eV of the edge.", "Coordinates of k are in the reciprocal axes of the conventional cell.", "The remaining notes are on the crystal's structure and ground state.", "In a crystal of molecules, the gap in r²SCAN+rVV10 was typically 35 to 45% narrower than by G₀W₀ in our tests."], "caution": "Some of these results are doubtful; see the notes after them.", "values": {"electron_mass_mₑ": 0.47, "electron_masses_by_direction_mₑ": {"at 5° from the normal to the bc plane": 0.42, "at 5° from c": 0.48, "along b": 0.53}, "electron_density_of_states_mass_mₑ": 0.47, "effective_density_of_conduction_states_at_300_K_per_cm3": 8e+18, "conduction_bottom_at": "Γ", "distance_to_the_next_conduction_band_eV": 2.54, "hole_mass_mₑ": 8.3, "hole_masses_by_direction_mₑ": {"at 17° from c": 4.7, "at 17° from the normal to the bc plane": 12, "along b": 16}, "hole_density_of_states_mass_mₑ": 10, "effective_density_of_valence_states_at_300_K_per_cm3": 7.9e+20, "valence_top_at": "near k = (0.28, 0, 0.2)", "distance_to_the_next_valence_band_eV": 0.0}, "structure": {"cell": {"a": 6.554, "b": 13.413, "c": 6.443, "beta": 125.9}, "sites": [["Li", "4e", 0, 0.0877, 0.25], ["N", "8f", 0.3295, 0.1593, 0.3883], ["H", "8f", 0.143, 0.2659, 0.5837], ["H", "8f", 0.0061, 0.3727, 0.4664], ["H", "8f", 0.3194, 0.1464, 0.2265], ["Br", "4e", 0, 0.9038, 0.25]], "relaxed_in": "r²SCAN+rVV10", "starting_structure": "a calculated one from the Alexandria database"}, "ground_state": {"method": "r²SCAN+rVV10", "program": "dft", "energy_above_hull_meV_per_atom": 6, "magnetic_order": "none"}, "notes_on_the_results": {"notes": ["The remaining notes are on the crystal's structure and ground state.", "The crystal's relaxation moved far from the starting structure."], "on_the_method": {"known_error": "We have no test on crystals of molecules or on bands as narrow as its holes', whose masses depend strongly on the functional, and whose real carriers often hop as small polarons."}}, "run_times": {"this_property": ["r²SCAN+rVV10 single point with band energies, 5 runs (20 atoms, 48 k-points): from 7 s (bands at 75 k-points) to 25 s (bands at 320 k-points) on 16 vCPUs (Intel Xeon), summing to 80 s.", "r²SCAN+rVV10 single point with band energies (20 atoms, 48 k-points, bands at 1 k-point): 10 s on 4 vCPUs (Intel Xeon).", "BoltzTraP2, band interpolation and Boltzmann transport (20 atoms, 5 bands, 575 irreducible k-points): 4 s on 4 vCPUs (AMD EPYC).", "Together these used 22 vCPU-minutes."]}}